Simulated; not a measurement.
{"formula": "K3La3PtO8", "space_group": "R-3m", "property": "band gap", "method": {"name": "HSE06, without phonons or spin–orbit coupling, but for the values that name the coupling", "program": "dft", "known_error": "We have no test on such crystals, and in our tests on nine compounds of Pd, Pt or Ir without moments, none an oxide, fluoride or chloride, HSE06 missed the measured gap by 0.3 eV on average, either way."}, "notes": ["If this gap lies between the filled and the empty d levels of Pt, excitations within that shell can absorb light far below it.", "The change that spin–orbit coupling makes to the gap is from HSE06 made self-consistent with it.", "Coordinates of k are in the reciprocal axes of the conventional cell."], "structure": {"cell": {"a": 7.146, "c": 18.568}, "sites": [["K", "9d", 0.5, 0, 0.5], ["La", "9e", 0.5, 0, 0], ["Pt", "3a", 0, 0, 0], ["O", "6c", 0, 0, 0.2689], ["O", "18h", 0.1459, 0.8541, 0.0588]], "relaxed_in": "r²SCAN", "starting_structure": "a calculated one from the Alexandria database"}, "values": {"band_gap_eV": 3.11, "gap_type": "direct", "valence_top_at": "zone-boundary point k = (0, 0.5, 1)", "conduction_bottom_at": "zone-boundary point k = (0, 0.5, 1)", "least_direct_gap_eV": 3.11, "band_gap_with_spin_orbit_eV": 3.02, "least_direct_gap_with_spin_orbit_eV": 3.02}, "ground_state": {"method": "r²SCAN", "program": "dft", "energy_above_hull_meV_per_atom": 91, "band_gap_eV": 1.87, "band_gap_with_spin_orbit_eV": 1.76, "magnetic_order": "none"}, "run_times": {"this_property": ["HSE06 single point with band energies (15 atoms, 50 k-points, bands at 2 k-points): 34 s on 16 vCPUs (Intel Xeon).", "HSE06 single point (15 atoms, 16 k-points): 9 s on 16 vCPUs (Intel Xeon).", "HSE06+SOC single point (15 atoms, 16 k-points): 77 s on 16 vCPUs (Intel Xeon).", "Together these used 32 vCPU-minutes."]}}